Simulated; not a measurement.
{"formula": "TaCu3Po4", "space_group": "P-43m", "property": "refractive index and optical absorption", "method": {"name": "r²SCAN+rVV10 by independent particles, moved to HSE06's gap, without excitons, local fields, phonons or spin–orbit coupling", "program": "dft", "known_error": "In our tests on 54 crystals with direct gaps over 1.2 eV, it missed the refractive index measured below the gap by 3% on average, while Abbe numbers were about a quarter too high, and absorption near the edge was often only half the measured."}, "notes": ["If p, d or f levels of Po form a band edge, spin–orbit coupling mixes them, which can brighten a weak or forbidden transition, though not one that parity forbids.", "The onsets share the error of HSE06's gap. We have no test against measurement on compounds of Po or At, and in our tests on 56 of Tl, Pb or Bi, HSE06 without spin–orbit coupling missed the measured gap by 0.5 eV on average, and was usually too wide.", "Coordinates of k are in the reciprocal axes of the conventional cell.", "The remaining notes are on the crystal's structure and ground state.", "Nearly all the compounds of Po from which the hull is built are copies of like elements' compounds, so a missing competing phase is likelier than usual.", "Without spin–orbit coupling, the gap in r²SCAN+rVV10 of a compound of Pb, Bi or Po can be far wider than the real one, as it is in PbTe and Bi₂Te₃.", "With spin–orbit coupling a gap in r²SCAN+rVV10 is usually too narrow, so it needn't be nearer the real one than the gap without."], "caution": "Some of these results are doubtful; see the notes after them.", "structure": {"cell": {"a": 6.031}, "sites": [["Ta", "1a", 0, 0, 0], ["Cu", "3d", 0.5, 0, 0], ["Po", "4e", 0.2633, 0.2633, 0.2633]], "relaxed_in": "r²SCAN+rVV10", "starting_structure": "a guess, made by putting other elements into another crystal's structure, with its cell estimated from like compounds, by learned potentials and a fit to DFT's volumes"}, "values": {"refractive_index_at_long_wavelengths": 3.26, "electronic_permittivity": 10.6, "refractive_index_at_589_nm": 4.2, "abbe_number": null, "onset_of_direct_absorption_at_1_per_μm_eV": 1.98, "onset_above_band_gap_eV": 0.63, "onset_of_direct_absorption_at_10_per_μm_eV": 2.29, "direct_absorption_at_589_nm_per_μm": 8.0, "efficiency_of_an_ideal_solar_cell_0.5_μm_thick_by_direct_absorption_percent": 14.1}, "ground_state": {"method": "r²SCAN+rVV10", "program": "dft", "energy_above_hull_meV_per_atom": 14, "magnetic_order": "none"}, "notes_on_the_results": {"notes": ["Every transition is moved up by 0.50 eV, which makes the least direct gap 1.98 eV, as in HSE06. The band gap in HSE06 is 1.35 eV, and without phonons nothing is absorbed between the two.", "The transition across r²SCAN+rVV10's least direct gap, at a point near k = (0.26, 0, 0), is weak: its Kane energy 2|p|²/m is 0.34 eV, as a mean over polarisations. That is summed over the 2 transitions within about 0.03 eV of the lowest. The first transition at that point whose mean Kane energy is 1 eV or more lies 0.45 eV higher.", "Up to 9 eV, the mean ε₂, smoothed by 0.1 eV, has peaks of 18 at 2.8 eV, 11 at 3.7 eV, 10 at 5.3 eV and 9.7 at 6.8 eV.", "Light of 589 nm lies above the direct gap, so the index there is the real part of a complex one, which we haven't tested and which can change fast with the wavelength. The index rises by 0.7029 from 656 to 486 nm, for an Abbe number of 4.5, which doesn't count, since the crystal absorbs at or near those wavelengths.", "Sunlight (AM1.5G) offers 34.8 mA/cm² above the band gap of 1.35 eV, of which a film 500 nm thick on a mirror, with no reflection at its front, absorbs 14.9 by direct transitions. With only the radiative loss of a perfect absorber with that gap, a film's efficiency would be 14.1%. With so indirect a gap a real film also absorbs with a phonon's help, as silicon does, and could be far more efficient.", "Spin–orbit coupling, which is left out, narrows the least direct gap by 0.27 eV, and may move the onsets by as much. The absorption at 589 nm could then be much stronger. A solar cell's efficiency could be far from this one."]}, "run_times": {"this_property": ["HSE06 single point with band energies (8 atoms, 5×5×5 k-mesh, bands at 7 k-points): 92 s on 16 vCPUs (Intel Xeon).", "r²SCAN+rVV10 single point with independent-particle optics, 2 runs (8 atoms, 128 k-points): 35 s (1 k-point for the optics, 18 empty bands) and 3.6 min (45 empty bands, k·p interpolation between the k-points) on 4 vCPUs (Intel Xeon).", "Together these used 41 vCPU-minutes."]}}